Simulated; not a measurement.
{"formula": "AgTi3Te6", "space_group": "R-3", "property": "orbital make-up of the electronic states", "method": {"name": "r²SCAN+rVV10, with Löwdin's projections of the states", "program": "our DFT code", "known_error": "In our tests on 61 crystals, our DFT code and VASP agreed within 0.05 eV on a centre and 1 point on a share nine times in ten, but another choice of orbitals often changes a share by 10 to 60% of itself, and typically moves a centre by 0.1 eV, or by 0.3 for an early metal's d and 0.7 for a metal's p."}, "notes": ["Our DFT code projects the states on free atoms' orbitals, made orthogonal by Löwdin's method, and our own script averages over energy, so counts and shares are approximate.", "A shell's centre is the mean energy of the middle 80% of its filled states, over all its element's atoms, and its marks are the means around their 10% and 90% points. Its count includes its share of the bonds, so a formally empty shell has one too.", "Energies are from the Fermi level, and states are counted down to −12 eV, or −17 for Ti 3d, Te 5s and Te 5p. A shell may have gaps between its marks, so its centre is a mean and needn't be a level. Weight in a distant band can pull a mark far out, and the centre too.", "Densities of states are of both spins, and are converged to about 5%, except beside narrow peaks and in dips. Those at the Fermi level are averaged over about 0.1 eV, so beside a steep edge they take in its tail.", "The rest of the states lies in shells that aren't named, such as most elements' outer s, or in no orbital, as between the atoms. Most metals' empty p shells aren't projected on, so their neighbours' counts and shares take in part of that weight.", "These states are calculated without spin–orbit coupling, which would split Te 5p."], "caution": "The crystal's structure or ground state is in some doubt; see the notes after the results.", "structure": {"cell": {"a": 6.678, "c": 20.639}, "sites": [["Ag", "3a", 0, 0, 0], ["Ti", "3b", 0, 0, 0.5], ["Ti", "6c", 0, 0, 0.1628], ["Te", "18f", 0.0028, 0.3474, 0.9143]], "relaxed_in": "r²SCAN+rVV10", "starting_structure": "a calculated one from the Open Quantum Materials Database"}, "values": {"filled_shells": {"Ag 4d": {"electrons_per_atom": 9.8, "centre_eV": -4.85, "lower_mark_eV": -5.5, "upper_mark_eV": -3.1}, "Ti 3d": {"electrons_per_atom": 2.8, "centre_eV": -2.37, "lower_mark_eV": -5.8, "upper_mark_eV": -0.4}, "Te 5s": {"electrons_per_atom": 1.8, "centre_eV": -11.5, "lower_mark_eV": -12.3, "upper_mark_eV": -8.8}, "Te 5p": {"electrons_per_atom": 4.5, "centre_eV": -3.09, "lower_mark_eV": -5.2, "upper_mark_eV": -1.3}}, "states_at_the_fermi_level_per_eV_per_atom": 0.48, "mean_states_per_eV_per_atom_in_ranges_from_the_fermi_level": {"−1.5 to 0 eV": 0.42, "−0.3 to 0 eV": 0.35, "0 to 0.3 eV": 0.63, "0 to 1.5 eV": 1.08}, "shares_at_the_fermi_level_percent": {"Ti 3d": 77, "Te 5p": 17, "Te 5s": 1, "Ag 4d": 1, "the rest": 4}, "states_at_the_fermi_level_per_eV_per_atom_of_its_element": {"Ag 4d": 0.042, "Ti 3d": 1.23, "Te 5s": 0.011, "Te 5p": 0.13}}, "ground_state": {"method": "r²SCAN+rVV10", "program": "our DFT code", "energy_above_hull_meV_per_atom": 38, "magnetic_order": "antiferromagnetic", "kind_of_order_is_decided_in_this_method": false}, "notes_on_the_results": {"notes": ["Within 1.5 eV of the Fermi level the density of states, per eV and atom and averaged over about 0.1 eV, is highest (1.70) at +0.80 eV. Within 1.5 eV of the Fermi level it is lowest (0.25) at −0.50 eV.", "The remaining notes are on the crystal's structure and ground state.", "The magnetic order is undecided, since the lowest states are too close to rank with confidence. DFT often gives a metal weak moments that the real one lacks, so this one's may not be real."]}, "run_times": {"this_property": ["Our DFT code, r²SCAN+rVV10 single point with density of states (20 atoms, 6×6×6 k-mesh, 12×12×12 k-mesh for the density of states, spin-polarised): 4.2 min on 16 vCPUs (AMD EPYC)."]}}